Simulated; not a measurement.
{"formula": "Rb3CeAc2S6", "space_group": "C2/m", "property": "refractive index and optical absorption", "method": {"name": "r²SCAN+rVV10 by independent particles, moved to HSE06's gap, without excitons, local fields, phonons or spin–orbit coupling", "program": "dft", "known_error": "We have no test on magnets, and in our tests on 54 other crystals with direct gaps over 1.2 eV, it missed the refractive index measured below the gap by 3% on average."}, "notes": ["Spin–orbit coupling, which is left out, splits a partly filled f shell, and may change the gap and this spectrum markedly.", "The onsets share the error of HSE06's gap. We have no test on such magnets, and in our tests on 44 magnetic insulators of 3d metals HSE06 missed the measured gap by 0.7 eV on average.", "Coordinates of k are in the reciprocal axes of the conventional cell.", "The remaining notes are on the crystal's structure and ground state.", "r²SCAN leaves the 4f electron of trivalent Ce at the Fermi level, which can make an insulator a metal. A partly filled 4f shell has several states in r²SCAN, and a calculation can end in one that is up to 0.1 eV per atom above the lowest.", "r²SCAN+rVV10 can choose the wrong magnetic order, or give one to a crystal that really has none."], "caution": "Some of these results are doubtful; see the notes after them.", "values": {"refractive_index_at_long_wavelengths": 1.94, "electronic_permittivity": 3.77, "refractive_index_at_589_nm": 1.99, "refractive_index_at_589_nm_by_polarisation": {"perpendicular to the ab plane": 1.93, "along b": 2.02, "along a": 2.02}, "birefringence_at_long_wavelengths": 0.075, "birefringence_at_589_nm": 0.085, "abbe_number": 30, "onset_of_direct_absorption_at_1_per_μm_eV": 3.27, "onset_above_band_gap_eV": 0.03, "onset_of_direct_absorption_at_10_per_μm_eV": 5.43, "direct_absorption_at_589_nm_per_μm": 0, "efficiency_of_an_ideal_solar_cell_0.5_μm_thick_by_direct_absorption_percent": 1.1}, "structure": {"cell": {"a": 7.573, "b": 13.116, "c": 8.024, "beta": 108.35}, "sites": [["Rb", "2a", 0, 0, 0], ["Rb", "4g", 0, 0.3329, 0], ["Ce", "2d", 0, 0.5, 0.5], ["Ac", "4h", 0, 0.1666, 0.5], ["S", "4i", 0.2449, 0, 0.7041], ["S", "8j", 0.2298, 0.3383, 0.7043]], "relaxed_in": "r²SCAN+rVV10", "starting_structure": "a calculated one from the Alexandria database"}, "ground_state": {"method": "r²SCAN+rVV10", "program": "dft", "energy_above_hull_meV_per_atom": 4, "magnetic_order": "ferromagnetic", "kind_of_order_is_decided_in_this_method": false}, "notes_on_the_results": {"notes": ["Every transition is moved up by 2.19 eV, which makes the least direct gap 3.24 eV, as in HSE06. That is also its band gap.", "The transition across r²SCAN+rVV10's least direct gap, at the zone-boundary point k = (0, 1, 0), is weak: its Kane energy 2|p|²/m is 0.01 eV, as a mean over polarisations. The first transition at that point whose mean Kane energy is 1 eV or more lies 2.16 eV higher.", "Some polarisation reaches 1 per μm at 3.27 eV, but from 3.36 to 5.35 eV none does, and only at 5.36 eV do they all. The first polarisation lies along a and the last perpendicular to the ab plane, 89° apart. In between, the strongest absorption falls back to 0.13 per μm, at 4.62 eV.", "Up to 10 eV, the mean ε₂, smoothed by 0.1 eV, has peaks of 4.3 at 6.5 eV and 6.5 at 8.8 eV.", "The shift exceeds the gap that it corrects, so the strength of the absorption near the edge is uncertain. Where that absorption is strong, the index is uncertain too, even at long wavelengths. In a magnet one shift for all transitions is crude, and those within an ion's own shell, which colour many such crystals, are missing. r²SCAN+rVV10 misplaces the f levels of Ce, so the transitions from or to them are unreliable.", "A weaker band lies below the main absorption, and the onset at 1 per μm may be either's.", "The remaining notes are on the crystal's structure and ground state.", "The magnetic order is undecided, since the lowest states are too close to rank with confidence. The spins lie 7.6 Å or more apart and hardly couple, so they would be paramagnetic at all but the lowest temperatures.", "Beside the open 4f shell of trivalent Ce, the gap in r²SCAN+rVV10 usually opens at the 4f levels, and one of this size was typically a third of HSE06's in our tests."]}, "run_times": {"this_property": ["HSE06 single point with band energies (12 atoms, 3×3×3 k-mesh, bands at 6 k-points, spin-polarised): 6.4 min on 32 vCPUs (AMD EPYC).", "r²SCAN+rVV10 single point with independent-particle optics, 2 runs (12 atoms, 108 k-points, spin-polarised): 66 s (1 k-point for the optics, 56 empty bands) and 11 min (102 empty bands, k·p interpolation between the k-points) on 16 vCPUs.", "Together these used 6.7 vCPU-hours."]}}